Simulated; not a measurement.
{"formula": "TiPd15Sn4", "space_group": "P4/mmm", "property": "plasma frequency and Fermi velocity", "method": {"name": "r²SCAN", "program": "The DFT code and BoltzTraP2 26.3.1", "known_error": "In our tests on 28 metals, its plasma frequencies missed the measured ones by 13% in the median and were mostly too high, most of all in the magnets Fe and FeSn, at 1.7 and 2.6 times the measured."}, "notes": ["BoltzTraP2 interpolated the bands from 468 irreducible k-points. The sums over the Fermi surface are at 300 K, without spin–orbit coupling. The plasma frequency is Drude's, unscreened. All electrons are taken to have one mean free path λ, which isn't calculated. Correlations that make electrons heavier are left out."], "structure": {"cell": {"a": 3.981, "c": 19.89}, "sites": [["Ti", "1a", 0, 0, 0], ["Pd", "1c", 0.5, 0.5, 0], ["Pd", "2e", 0, 0.5, 0.5], ["Pd", "2h", 0.5, 0.5, 0.1959], ["Pd", "2h", 0.5, 0.5, 0.3984], ["Pd", "4i", 0, 0.5, 0.094], ["Pd", "4i", 0, 0.5, 0.2974], ["Sn", "2g", 0, 0, 0.1977], ["Sn", "2g", 0, 0, 0.3994]], "relaxed_in": "r²SCAN", "starting_structure": "a calculated one from the Alexandria database"}, "values": {"plasma_frequency_eV": 2.1, "rms_fermi_velocity_1e5_m_per_s": 3.52, "resistivity_times_mean_free_path_1e-16_ohm_m2": 41.9, "lowest_plasma_frequency_eV": 1.55, "highest_plasma_frequency_eV": 2.32, "resistivity_times_mean_free_path_along_best_axis_1e-16_ohm_m2": 34.9, "resistivity_times_mean_free_path_along_worst_axis_1e-16_ohm_m2": 69.9}, "ground_state": {"method": "r²SCAN", "program": "dft", "energy_above_hull_meV_per_atom": 0, "magnetic_order": "none"}, "notes_on_the_results": {"notes": ["The plasma frequency is 2.32 eV in the ab plane and 1.55 along c, with a root mean square of 2.10. On their own k-mesh, these sums have 0.21 states per eV and atom at the Fermi level.", "The resistivity times λ is 34.9 × 10⁻¹⁶ Ω m² in the ab plane and 69.9 along c, with a harmonic mean of 41.9."]}, "run_times": {"this_property": ["r²SCAN single point with band energies, 7 runs (20 atoms, 144 k-points): from 15 s (bands at 40 k-points) to 2.3 min (bands at 320 k-points) on 16 vCPUs (Intel Xeon), summing to 9.0 min.", "BoltzTraP2, band interpolation and Boltzmann transport, 4 runs (20 atoms, 13 bands): from 2 s (40 irreducible k-points) to 4 s (468 irreducible k-points) on 4 vCPUs (AMD EPYC), summing to 11 s.", "Together these used 2.4 vCPU-hours."]}}